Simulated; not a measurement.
{"subject": "Diffusion of one Os adatom on bare MgO(100)", "series": ["Adatoms on bare MgO(100), in which the adatom changes", "Os adatoms on bare faces of compounds and semiconductors, in which the substrate changes"], "substrate": "The cell has Mg₄₈O₄₈ and one adatom, in 11.87 × 11.87 Å at 90°, and is 19.7 Å high. The slab was cut from the bulk crystal, with 3 planes, of which the lowest is held. Its back is bare. Its lattice constants are r²SCAN+rVV10's. The clean slab was relaxed in each semilocal method, also from one random shake, which found nothing lower by over 0.02 eV.", "method": {"r²SCAN+rVV10": "Plane-wave PAW in the DFT code, with a cutoff of 570 eV (the middle of a smooth one), 2 × 2 k-points shifted off Γ, Gaussian smearing of 0.01 eV extrapolated to zero, and a dipole correction. Spin is collinear, with a free moment. Each site and saddle is converged to 0.03 eV/Å on DFT's own forces, and each saddle's DFT curvature along its path is negative or nearly zero, unless a doubt says otherwise. Forces had an SCF tolerance of 1e-6 eV an atom, which is looser than the default. Each energy had the default, and the program's search for lower electronic states.", "rev-vdW-DF2": "Converged in the same way in the same cell, with a cutoff of 510 eV. Its points began at r²SCAN+rVV10's, and it had no search of its own for other sites or paths.", "PBEsol": "Converged in the same way in the same cell, with a cutoff of 510 eV. Its points began at r²SCAN+rVV10's, and it had no search of its own for other sites or paths.", "HSE06+D3(BJ)": "Single points on r²SCAN+rVV10's structures, at 510 eV, with the search for lower electronic states. D3 has its published weights, under which its coefficients can jump along a path, so the barriers are HSE06's without it. Only each route's highest saddle was repeated.", "search": "The learned potential PET-MAD-S v1.6.0 and then PET-OMat-S v1.0.0, corrected to this case's 13 r²SCAN+rVV10 points, proposed the structures. From 6 unlike places it found 1 site and traced 1 path between sites. Exchange with the surface's atoms isn't covered. Every energy here is DFT's, but which sites a saddle joins, and the stability of each point in other directions, rest on that corrected potential. One more round let routes stop at minima beneath the surface that lie above the lowest site, and gave no clearly lower route on the corrected potential.", "left_out": "The energies have no zero-point or thermal part, and no spin–orbit coupling. The cell is neutral, and the surface has no defects but those named."}, "known_errors": ["Against 87 measured barriers on flat faces, mostly of metals, r²SCAN+rVV10's median error is 26% (0.08 eV), more often too high than too low, which misses our mark of 20%. Between cases that share an adatom or a substrate and differ by over 0.1 eV, it has the right order in 169 of 186 pairs, with a mean error of 47% of the mean difference. The measurements have errors too, and those of different laboratories sometimes differ severalfold. Only 9 of them aren't on metals (Ge(001), Si(001), TiO2(110), graphene), and there the median error is 31% (0.09 eV), or 26% in PBEsol.", "Against 26 measured adsorption energies of metal atoms, nearly all on metals, r²SCAN+rVV10's median error is 26% (0.53 eV; always guessing the measured median gives 15%), and it binds too strongly in 21. That misses our mark of 10%.", "A harder search from other starts, begun on another potential, was made for 19 random cases of this sort (4 slower ones, on the less symmetric faces above all, had not ended, and may do worse). It changed 1 of 18 barriers by over 0.03 eV (+0.12 eV), and 3 more had a value in only one of the searches. Rearranged structures are only met by chance, and it met one over 0.1 eV below the usual search's lowest in 4 of those cases. In one its lowest site was 0.1 eV (3%) lower.", "Thicker or wider slabs of this sort weren't tried with an adatom."], "meanings": "An adsorption energy is from the clean slab and the free atom, and is negative where the atom binds. A barrier for hopping is the highest saddle on the lowest route that was found from the adatom's lowest site to a copy of it, less that site's energy. A structure counts as rearranged, and not as a site, if an atom of the slab has left its place, or if the adatom lies over 2 Å below where it would touch the slab from above (by covalent radii).", "doubts": ["Some of these results are doubtful; see the notes after them."], "energies_eV": {"barrier for hopping, in the easiest direction": {"r²SCAN+rVV10": 0.571, "rev-vdW-DF2": 0.524, "PBEsol": 0.645, "HSE06": 0.565}, "adsorption energy": {"r²SCAN+rVV10": -1.901, "rev-vdW-DF2": -1.595, "PBEsol": -2.005, "HSE06+D3(BJ)": -1.841}}, "agreement_between_methods": ["The barrier for hopping spans 0.121 eV among these 4 methods, or 21% of their mean size.", "The adsorption energy spans 0.410 eV among these 4 methods, or 22% of their mean size.", "They agree on the sign of each energy that more than one of them gives."], "rates_per_second": {"about": "At 25, 100, 250 and 400 °C, for crossing one copy of that saddle from the site that its barrier counts from, by transition-state theory with no tunnelling or recrossing. Every method takes r²SCAN+rVV10's prefactors, which treat the adatom alone, on a held slab, as a quantum harmonic oscillator. The prefactors haven't been checked against measurements, and an error of 0.1 eV in a barrier changes a rate 49-fold at 25 °C and 5.6-fold at 400 °C.", "hopping, in the easiest direction": {"prefactor": "7.1e11, 7.1e11, 7.1e11, 7.1e11 (from vibrations of 1.1, 1.1 and 3.9 THz at the site, and 2.4 and 2.8 THz across the saddle)", "r²SCAN+rVV10": "1.6e2, 1.4e4, 2.2e6, 3.8e7", "rev-vdW-DF2": "9.9e2, 5.9e4, 6.3e6, 8.4e7", "PBEsol": "8.9e0, 1.4e3, 4.3e5, 1.0e7", "HSE06": "2.0e2, 1.7e4, 2.6e6, 4.2e7", "fastest_over_slowest": "1.1e2, 43, 15, 8.1"}}, "routes_in_r²SCAN+rVV10": {"barrier for hopping, in the easiest direction": "Routes of this height span the whole plane. On the corrected potential one of them has 1 move, of 3.0 Å, and advances by (0.0, 3.0) Å."}, "sites_and_saddles_in_r²SCAN+rVV10": {"lowest site": {"nearest_neighbours_A": "1 O at 2.04, 1 Mg at 3.02, 3 Mg at 3.03", "height_over_the_clean_slab's_outermost_atom_A": 2.09, "most_displaced_atom_of_the_slab": "Mg, by 0.10 Å", "adatom's_Bader_charge_e": -0.25, "adatom's_Hirshfeld_moment_muB": 3.66, "cell's_moment_muB": 4.0, "highest_filled_and_lowest_empty_level_at_the_sampled_k_points_from_the_vacuum_eV": {"r²SCAN+rVV10": [-4.29, -2.93], "HSE06+D3(BJ)": [-4.6, -2.31]}, "atoms_around_the_adatom_A": "Os 0.00 0.00 0.00; O 0.00 -0.01 -2.04; Mg -1.54 1.54 -2.09; Mg 1.55 1.54 -2.09; Mg -1.54 -1.55 -2.09; Mg 1.55 -1.55 -2.09; O 0.00 2.97 -2.11; O -2.97 -0.01 -2.11; O 2.98 -0.01 -2.11; O 0.00 -2.98 -2.11"}, "saddle of the hop": {"energy_over_the_lowest_site_eV": 0.571, "nearest_neighbours_A": "2 O at 2.44, 2 Mg at 2.62", "height_over_the_clean_slab's_outermost_atom_A": 2.02, "most_displaced_atom_of_the_slab": "Mg, by 0.14 Å", "adatom's_Bader_charge_e": -0.22, "adatom's_Hirshfeld_moment_muB": 3.65, "cell's_moment_muB": 4.0, "highest_filled_and_lowest_empty_level_at_the_sampled_k_points_from_the_vacuum_eV": {"r²SCAN+rVV10": [-4.24, -2.73], "HSE06+D3(BJ)": [-4.74, -2.21]}, "adatom's_rough_share_of_the_motion_along_the_path": 0.86, "atoms_around_the_adatom_A": "Os 0.00 0.00 0.00; O 1.49 0.00 -1.93; O -1.49 0.00 -1.93; Mg 0.00 1.62 -2.06; Mg 0.00 -1.62 -2.06; Mg 2.98 1.50 -2.03; Mg 2.98 -1.50 -2.03; Mg -2.98 -1.50 -2.03; Mg -2.98 1.50 -2.03; O 1.50 3.00 -2.05; O 1.50 -3.00 -2.05; O -1.50 3.00 -2.05; O -1.50 -3.00 -2.05"}}, "clean_surface": {"band_edges_on_a_Γ_centred_2x2_mesh_from_the_vacuum_eV": {"r²SCAN+rVV10": [-5.46, -1.36], "HSE06+D3(BJ)": [-6.11, -1.22]}, "the_same_at_the_k_points_of_the_adatom's_runs,_which_can_miss_the_edges": {"r²SCAN+rVV10": [-5.54, -1.15], "HSE06+D3(BJ)": [-6.19, -1.01]}}, "free_atom": {"moment_muB": {"r²SCAN+rVV10": 4.0, "rev-vdW-DF2": 4.0, "PBEsol": 4.0, "HSE06+D3(BJ)": 4.0}}, "notes_on_the_results": {"doubts": ["In PBEsol the spin differs between a site and its saddle. The barrier assumes that it changes freely, and a crossing of the two states elsewhere on the path could lie higher.", "The methods give the adatom unlike spins at its lowest site, with 3.7 μB in r²SCAN+rVV10, 3.6 μB in rev-vdW-DF2, 1.7 μB in PBEsol and 3.7 μB in HSE06+D3(BJ)."]}, "run_times": ["r²SCAN+rVV10 relaxation of a clean slab (96 atoms): 101 s on 16 vCPUs (AMD EPYC).", "search for sites and paths on the learned potential PET-MAD-S v1.6.0 (97 atoms): 110 s on 8 vCPUs (AMD EPYC).", "r²SCAN+rVV10 single points that steer the search in the DFT code, 4 runs (97 atoms): 13 to 28 s each on one H100.", "search for sites and paths on the learned potential PET-OMat-S v1.0.0, corrected to the DFT points so far, 4 runs (97 atoms): 88 to 127 s each on 8 vCPUs (AMD EPYC, Intel Xeon).", "r²SCAN+rVV10 points that settle a minimum, and its search for lower states, in the DFT code (97 atoms): 55 s on one H100.", "r²SCAN+rVV10 points that settle a saddle, and its search for lower states, in the DFT code (97 atoms): 55 s on one H100.", "r²SCAN+rVV10 single point of a clean slab, with the search for lower states, in the DFT code (96 atoms): 78 s on 16 vCPUs (AMD EPYC).", "r²SCAN+rVV10 states of a free atom in the DFT code (1 atoms): 363 s on 8 vCPUs (AMD EPYC).", "r²SCAN+rVV10 single point of a clean slab, for its band edges, in the DFT code (96 atoms): 11 s on one H200.", "r²SCAN+rVV10 single points for the adatom's vibrations in the DFT code, 2 runs (97 atoms): 27 to 31 s each on one H100.", "rev-vdW-DF2 relaxation of a clean slab, 2 runs (96 atoms): 23 to 86 s each on 16 vCPUs (AMD EPYC).", "rev-vdW-DF2 single point of a clean slab, with the search for lower states, in the DFT code (96 atoms): 56 s on 16 vCPUs (AMD EPYC).", "rev-vdW-DF2 states of a free atom in the DFT code (1 atoms): 53 s on 8 vCPUs (AMD EPYC).", "rev-vdW-DF2 points that settle a minimum, and its search for lower states, in the DFT code (97 atoms): 55 s on one H100.", "rev-vdW-DF2 points that settle a saddle, and its search for lower states, in the DFT code (97 atoms): 36 s on one H100.", "PBEsol relaxation of a clean slab, 2 runs (96 atoms): 11 to 59 s each on 16 vCPUs (AMD EPYC).", "PBEsol single point of a clean slab, with the search for lower states, in the DFT code (96 atoms): 64 s on 16 vCPUs (AMD EPYC).", "PBEsol states of a free atom in the DFT code (1 atoms): 35 s on 8 vCPUs (AMD EPYC).", "PBEsol points that settle a minimum, and its search for lower states, in the DFT code (97 atoms): 49 s on one H100.", "PBEsol points that settle a saddle, and its search for lower states, in the DFT code (97 atoms): 88 s on one H100.", "HSE06+D3(BJ) single point of a clean slab, with the search for lower states, in the DFT code (96 atoms): 37 s on one H200.", "HSE06+D3(BJ) states of a free atom in the DFT code (1 atoms): 298 s on 8 vCPUs (AMD EPYC 9755).", "HSE06+D3(BJ) single point of a clean slab, for its band edges, in the DFT code (96 atoms): 11 s on one H200.", "HSE06+D3(BJ) single points, with the search for lower states, in the DFT code (97 atoms): 136 s on one H100."]}